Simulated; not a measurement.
{"formula": "CoAlTeO6", "space_group": "C2/c", "property": "band gap and magnetic moments under pressure", "method": {"name": "r²SCAN+U (U = 2.3 eV on Co), from cells of slightly less and more volume with the shape and atoms relaxed, at 0 K", "program": "dft", "known_error": "In our tests of r²SCAN on nine mostly stiff crystals without moments, the gap's dE/d ln V was on average 1.0 eV from the measured one and its dE/dP 7 meV per GPa, though a soft crystal's error per GPa can be many times that, and those tests say nothing of a magnet's slopes."}, "notes": ["The slopes leave out spin–orbit coupling, which can change them.", "The remaining notes are on the crystal's structure and ground state.", "The crystal's structure is within 0.1 Å of space group P-31c.", "In our tests on oxides, the gap in r²SCAN with a U missed measured ones by 0.5 eV on average, and was about as often too wide as too narrow.", "r²SCAN+U can choose the wrong magnetic order, or give one to a crystal that really has none.", "With a U, an order of the d orbitals can distort a crystal far more than it really does."], "caution": "Some of these results are doubtful; see the notes after them.", "structure": {"cell": {"a": 4.897, "b": 8.546, "c": 8.689, "beta": 90.13}, "sites": [["Co", "4a", 0, 0, 0], ["Al", "4e", 0, 0.334, 0.25], ["Te", "4e", 0, 0.667, 0.25], ["O", "8f", 0.1562, 0.4986, 0.3682], ["O", "8f", 0.169, 0.1739, 0.3688], ["O", "8f", 0.1768, 0.1721, 0.868]], "relaxed_in": "r²SCAN+U (U = 2.3 eV on Co)", "starting_structure": "a calculated one from the Alexandria database"}, "values": {"gap_slope_with_pressure_meV_per_GPa": 16.0, "gap_slope_with_log_volume_eV": -2.95, "least_direct_gap_slope_with_log_volume_eV": -2.95, "log_moment_slope_with_log_volume": -0.04, "hydrostatic_bulk_modulus_GPa": 184}, "ground_state": {"method": "r²SCAN+U", "program": "dft", "energy_above_hull_meV_per_atom": 108, "band_gap_eV": 1.07, "band_gap_with_spin_orbit_eV": 1.07, "magnetic_order": "antiferromagnetic", "kind_of_order_is_decided_in_this_method": false}, "notes_on_the_results": {"notes": ["With 2% less and more volume (steps of 0.02 in ln V), and the shape and atoms relaxed, in the same magnetic order, the pressure changes by +3.86 and −3.49 GPa, which is a bulk modulus of 184 GPa. Each 1% of volume changes a by 0.24%, b by 0.27% and c by 0.50%, and the angles too.", "The r²SCAN+U gap changes by +55 meV when squeezed and by −62 meV when stretched, so dE/d ln V is −2.95 eV and dE/dP is 16.0 meV per GPa.", "The gap stays direct, so the least direct gap has nearly the same slope.", "The integral of the spin density's size, which is 0.43 μB per atom, changes by +0.07% when squeezed and by −0.09% when stretched, so d ln m/d ln V is −0.04.", "Its elastic constants didn't settle whether the structure is mechanically stable, and these results are for it with its symmetry kept.", "The remaining notes are on the crystal's structure and ground state.", "The crystal's relaxation began in space group P-31c with 18 atoms in the primitive cell, and didn't keep that symmetry."]}, "run_times": {"this_property": ["r²SCAN+U relaxation in a fixed cell, 9 runs (18 atoms, 256 k-points, spin-polarised): from 45 s (1 step) to 2.0 min (4 steps) on 16 vCPUs (AMD EPYC), summing to 14 min.", "r²SCAN+U single point with band energies, 3 runs (18 atoms, 256 k-points, bands at 70 k-points, spin-polarised): 36 to 47 s each on 16 vCPUs (AMD EPYC), summing to 2.0 min.", "Together these used 4.2 vCPU-hours."]}}